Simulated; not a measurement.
{"formula": "Sr2InReN4", "space_group": "P-1", "property": "relaxed structure and formation energy", "method": {"name": "r²SCAN", "program": "dft", "known_error": "On compounds other than oxides and halides in our tests, it missed measured formation enthalpies by 0.06 eV per atom and volumes by 1.6% on average. Its competing phases and elements may have used any of our builds. Put on one zero, their energies agreed within 0.13 meV per atom in nine of ten, but about one magnetic run in fifty ended in another state."}, "notes": ["A learned potential took the relaxation's first steps, and DFT finished it. No distortion of lower symmetry was looked for, except any that an order of spins or orbitals brings, so the crystal may be unstable against one.", "The values with spin–orbit coupling rest on a further run, with no atom moved. All the others leave it out.", "The hull is built from a list of measured and predicted phases of these elements, in the same method. Most of those were relaxed by a learned potential and then loosely by DFT, which in a few left the potential's cell as it was.", "In our tests the cohesive energies of 22 transition metals missed by 0.4 eV per atom on average, and a compound carries its elements' errors in proportion.", "A label such as Sr1 counts that element's sites, in the structure's order.", "Our list of phases has no other structure of this formula, so none was compared.", "The gap in r²SCAN is typically 20 to 30% too narrow, by our tests."], "structure": {"cell": {"a": 5.744, "b": 6.172, "c": 8.278, "alpha": 87.12, "beta": 85.4, "gamma": 89.6}, "sites": [["Sr", "2i", 0.2055, 0.226, 0.0237], ["Sr", "2i", 0.2258, 0.2116, 0.5356], ["In", "2i", 0.2869, 0.6882, 0.225], ["Re", "2i", 0.2603, 0.7138, 0.705], ["N", "2i", 0.0801, 0.4791, 0.773], ["N", "2i", 0.1517, 0.9475, 0.8059], ["N", "2i", 0.2462, 0.7833, 0.4877], ["N", "2i", 0.4356, 0.3412, 0.2618]], "relaxed_in": "r²SCAN", "before_relaxation": {"source": "a guess, made by putting other elements into another crystal's structure, and relaxing or resizing it with learned potentials", "space_group": "P-1", "cell": {"a": 5.787, "b": 6.177, "c": 8.247, "alpha": 86.53, "beta": 85.33, "gamma": 89.8}, "sites": [["Sr", "2i", 0.2053, 0.2248, 0.0253], ["Sr", "2i", 0.2246, 0.2108, 0.5378], ["In", "2i", 0.2872, 0.69, 0.2275], ["Re", "2i", 0.261, 0.7107, 0.7088], ["N", "2i", 0.0774, 0.4789, 0.7777], ["N", "2i", 0.1577, 0.9435, 0.8097], ["N", "2i", 0.2385, 0.7771, 0.4914], ["N", "2i", 0.4357, 0.3444, 0.261]]}}, "values": {"formation_energy_eV_per_atom": -0.789, "energy_above_hull_meV_per_atom": 0, "cohesive_energy_eV_per_atom": 4.87, "band_gap_eV": 1.65, "gap_is_direct": false, "least_direct_gap_eV": 1.95, "density_g_per_cm3": 6.05, "volume_Å3_per_atom": 18.26, "magnetic_order": "none", "formation_energy_with_spin_orbit_eV_per_atom": -0.779, "band_gap_with_spin_orbit_eV": 1.63, "least_direct_gap_with_spin_orbit_eV": 1.93, "dimensions_of_bonding": 3, "is_polar": false, "nearest_neighbours_Å": {"Re–N": 1.79, "In–N": 2.27, "Sr–N": 2.57}, "neighbours": {"Sr1": "5 N at 2.59 to 2.94 Å", "Sr2": "6 N at 2.57 to 3.02 Å [1 more N at 3.53 Å]", "In": "3 N (1 at 2.27, 1 at 2.32 and 1 at 2.35 Å) [InN₃ trigonal pyramid]", "Re": "4 N at 1.79 to 1.84 Å [ReN₄ tetrahedron, angles 105 to 112°]", "N1 and N3": "1 Re at 1.83 to 1.84 Å, 1 In at 2.27 to 2.35 Å (Re–N–In 147 to 150°) and 3 Sr at 2.68 to 3.02 Å", "N2": "1 Re at 1.79 Å and 3 Sr (1 at 2.59, 1 at 2.60 and 1 at 2.71 Å)", "N4": "1 Re at 1.82 Å, 1 In at 2.32 Å and 2 Sr at 2.57 and 2.59 Å"}, "shortest_distances_of_other_pairs_Å": {"Sr–Re": 3.32, "Sr–In": 3.43, "In–Re": 3.64, "Sr–Sr": 3.72}, "lowest_mixture_of_other_formulas": [{"formula": "Sr5Re2N7", "space_group": "P-1", "share_of_atoms": 0.648, "formation_energy_eV_per_atom": -0.956, "structure_is_by_analogy": true}, {"formula": "InN", "space_group": "P6_3mc", "share_of_atoms": 0.222, "formation_energy_eV_per_atom": -0.1, "structure_is_from": "the Materials Project"}, {"formula": "SrRe2N4", "space_group": "Cmm2", "share_of_atoms": 0.113, "formation_energy_eV_per_atom": -0.675, "structure_is_from": "our own calculations"}, {"formula": "SrIn6", "space_group": "P4/nbm", "share_of_atoms": 0.016, "formation_energy_eV_per_atom": -0.297, "structure_is_from": "Alexandria"}], "energy_above_that_mixture_meV_per_atom": -66}, "notes_on_the_results": {"notes": ["Through its 5 N, Sr1 shares edges with 3 Sr, 1 In and 1 Re, and corners with 3 Sr (Sr–N–Sr 111 to 163°), 1 In and 3 Re. Through its 6 N, Sr2 shares edges with 3 Sr, 1 In and 2 Re, and corners with 5 Sr (Sr–N–Sr 111 to 172°), 3 In and 2 Re. Through its 3 N, In shares edges with 2 Sr, and corners with 4 Sr and 3 Re. Through its 4 N, Re shares edges with 3 Sr, and corners with 5 Sr and 3 In.", "The formation energy is relative to fcc Sr (ferromagnetic in r²SCAN, unlike the real metal; the moments lower that metal by about 8 meV per Sr atom), tetragonal In, hcp Re and N₂ molecules.", "The relaxed crystal is itself among the listed phases, one built by analogy with a form of LiSr₂ReN₄.", "No moments survive from a start with parallel spins.", "The band gap is indirect, from the zone-boundary point k = (0.5, 0.5, 0) to the zone-boundary point k = (0.5, 0, 0). The least direct gap lies at a point near k = (0.44, −0.36, 0.09). Here k is in the reciprocal axes of the conventional cell."]}, "run_times": {"relaxation_and_ground_state": ["The learned potential PET-MAD, first guess at the structure, which DFT may not use (16 atoms): 14 s on 4 vCPUs (AMD EPYC).", "r²SCAN single point, 2 runs (16 atoms): 10 s (36 k-points, spin-polarised) and 23 s (140 k-points) on 16 vCPUs (Intel Xeon).", "r²SCAN single point (16 atoms, 24 k-points): 10 s on 4 vCPUs (Intel Xeon).", "r²SCAN relaxation (16 atoms, 36 k-points, 8 steps): 13 s on 16 vCPUs (Intel Xeon).", "r²SCAN single point with band energies, 2 runs (16 atoms, 36 k-points): 11 s (bands at 58 k-points) and 12 s (bands at 132 k-points) on 16 vCPUs (Intel Xeon).", "r²SCAN single point with band energies (16 atoms, 36 k-points, bands at 15 k-points): 21 s on 4 vCPUs (Intel Xeon).", "r²SCAN+SOC single point with band energies (16 atoms, 24 k-points, bands at 15 k-points): 13 s on 16 vCPUs (Intel Xeon).", "Together these used 25 vCPU-minutes."]}}